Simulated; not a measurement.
{"formula": "Pu5Si3", "space_group": "I4/mcm", "property": "orbital make-up of the electronic states", "method": {"name": "r²SCAN, with Löwdin's projections of the states", "program": "our DFT code", "known_error": "In our tests on 61 crystals, our DFT code and VASP agreed within 0.05 eV on a centre and 1 point on a share nine times in ten, but another choice of orbitals often changes a share by 10 to 60% of itself, and typically moves a centre by 0.1 eV, or by 0.3 for an early metal's d and 0.7 for a metal's p."}, "notes": ["Our DFT code projects the states on free atoms' orbitals, made orthogonal by Löwdin's method, and our own script averages over energy, so counts and shares are approximate.", "A shell's centre is the mean energy of the middle 80% of its filled states, over all its element's atoms, and its marks are the means around their 10% and 90% points. Its count includes its share of the bonds, so a formally empty shell has one too.", "Energies are from the Fermi level, and states are counted down to −12 eV, or −17 for Pu 6d and Si 3p. A shell may have gaps between its marks, so its centre is a mean and needn't be a level. Weight in a distant band can pull a mark far out, and the centre too.", "In reality the 5f states of Pu are much changed by spin–orbit coupling and by correlation, which are left out, so their figures are only a rough guide.", "Densities of states are of both spins, and are converged to about 5%, except beside narrow peaks and in dips. Those at the Fermi level are averaged over about 0.1 eV, so beside a steep edge they take in its tail.", "The rest of the states lies in shells that aren't named, such as most elements' outer s, or in no orbital, as between the atoms. Most metals' empty p shells aren't projected on, so their neighbours' counts and shares take in part of that weight.", "The d shell of Pu is wide enough to take in part of the neighbours' states, so its weight in the filled states and at the Fermi level can be too high.", "The remaining notes are on the crystal's structure and ground state.", "A partly filled 5f shell has several states in r²SCAN, and a calculation can end in one that is up to 0.1 eV per atom above the lowest, with another gap and another ranking of the magnetic orders. In our tests, r²SCAN's volumes for metals with moments on plutonium ran from 6% too small to 10% too large.", "The ground state's moments on plutonium are the spins alone, without the orbital moments that spin–orbit coupling brings. The real moments on plutonium, and their order, may be quite different, and in many such metals they vanish.", "DFT can miss strong correlation in the 5f bands of plutonium, so the real states at the Fermi level may be quite different.", "r²SCAN can give a metal moments that are too large, or that the real one lacks, and can choose the wrong order."], "caution": "The crystal's structure or ground state is in some doubt; see the notes after the results.", "values": {"filled_shells": {"Pu 6d": {"electrons_per_atom": 2.3, "centre_eV": -2.53, "lower_mark_eV": -7.0, "upper_mark_eV": -0.7}, "Pu 5f": {"electrons_per_atom": 5.4, "centre_eV": -1.07, "lower_mark_eV": -1.9, "upper_mark_eV": -0.4}, "Si 3p": {"electrons_per_atom": 2.5, "centre_eV": -2.09, "lower_mark_eV": -3.8, "upper_mark_eV": -0.9}}, "states_at_the_fermi_level_per_eV_per_atom": 1.06, "mean_states_per_eV_per_atom_in_ranges_from_the_fermi_level": {"−1.5 to 0 eV": 2.26, "−0.3 to 0 eV": 0.88, "0 to 0.3 eV": 1.86, "0 to 1.5 eV": 1.31}, "shares_at_the_fermi_level_percent": {"Pu 5f": 84, "Pu 6d": 11, "Si 3p": 4, "the rest": 1}, "states_at_the_fermi_level_per_eV_per_atom_of_its_element": {"Pu 6d": 0.19, "Pu 5f": 1.42, "Si 3p": 0.1}}, "structure": {"cell": {"a": 11.579, "c": 5.569}, "sites": [["Pu", "4b", 0, 0.5, 0.25], ["Pu", "16k", 0.0851, 0.2147, 0], ["Si", "4a", 0, 0, 0.25], ["Si", "8h", 0.1587, 0.6587, 0]], "relaxed_in": "r²SCAN", "starting_structure": "a measured one from the Crystallography Open Database"}, "ground_state": {"method": "r²SCAN", "program": "our DFT code", "energy_above_hull_meV_per_atom": 0, "magnetic_order": "ferromagnetic"}, "notes_on_the_results": {"notes": ["Within 1.5 eV of the Fermi level the density of states, per eV and atom and averaged over about 0.1 eV, is highest (3.08) at −0.80 eV. It stays above half of that from −1.88 to −0.38 eV, which reaches beyond those 1.5 eV. Within 1.5 eV of the Fermi level it is lowest (0.81) at +1.25 eV.", "The remaining notes are on the crystal's structure and ground state.", "Its volume ends 5% larger than in the measured structure from which it began, which is beyond the usual error.", "Learned potentials relaxed some other structures of this formula and put them higher, and DFT didn't calculate them, so one may still be lower.", "Spin–orbit coupling takes the ground state's density of states at the Fermi level from 1.06 to 1.65 per eV per atom. So large a change may come from a sharp peak, and is then unreliable."]}, "run_times": {"this_property": ["Our DFT code, r²SCAN single point with density of states (16 atoms, 7×7×7 k-mesh, 13×13×13 k-mesh for the density of states, spin-polarised): 3.8 min on 16 vCPUs (AMD EPYC)."]}}